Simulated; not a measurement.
{"formula": "Sc6Co16Si7", "space_group": "Fm-3m", "property": "phonon-limited electrical resistivity", "method": {"name": "An attempt at harmonic phonons and their coupling to each spin's electrons by linear response in PBEsol, without spin–orbit coupling", "program": "dft", "known_error": "It leaves out magnons and disorder of the spins, and in our tests it gave 0.24 to 0.79 times the measured resistivities of seven magnets that are ordered at 300 K, and Fe's current a polarisation of 21%, against 77% measured in a film (arXiv:2412.20531)."}, "notes": ["It's in PBEsol since we don't run r²SCAN's linear response on magnets.", "The remaining notes are on the crystal's structure and ground state.", "r²SCAN can give a metal moments that are too large, or that the real one lacks, and can choose the wrong order."], "caution": "Some of these results are doubtful; see the notes after them.", "values": {"resistivity_300K_microohm_cm": null}, "structure": {"cell": {"a": 11.363}, "sites": [["Sc", "24e", 0.2838, 0, 0], ["Co", "32f", 0.1205, 0.1205, 0.1205], ["Co", "32f", 0.3266, 0.3266, 0.3266], ["Si", "4a", 0, 0, 0], ["Si", "24d", 0, 0.25, 0.25]], "relaxed_in": "r²SCAN", "starting_structure": "a calculated one from the Materials Project"}, "ground_state": {"method": "r²SCAN", "program": "dft", "energy_above_hull_meV_per_atom": 0, "magnetic_order": "antiferromagnetic"}, "notes_on_the_results": {"notes": ["No value is given. PBEsol loses or turns 73% of its moments, so the response would be of another state than the ground state's. Either state may be the real one.", "In PBEsol it has an imaginary harmonic phonon, of 57.6i meV at Γ, with 64 k-points. An earlier run, on another mesh of 108 k-points, found the phonons at that same wavevector real. So that mode depends on the meshes, and these runs don't settle whether the crystal is stable. In that phonon, Co has 65% of the atoms' mean square displacement and Si 35%. Of the mean square motion between Co and its nearest neighbours (Si and Co), 48% is along the bonds and the rest across them. The run stops at the first phonon past about 2.5i meV, so any that it hadn't reached may be more strongly imaginary. There were 2 runs, in which the phonons' mesh, the k-points and the Fermi surface's mesh stood for supercells of the following widths. At 11, 34 and 90 Å, some phonons came out imaginary between the calculated wavevectors. At 16, 32 and 95 Å, a calculated phonon was imaginary, at 57.6i meV.", "The run wasn't on the structure given, but on the one to which it relaxes again in PBEsol."]}, "run_times": {"this_property": ["PBEsol single point (29 atoms, 3×3×3 k-mesh, spin-polarised): 23 s on 4 vCPUs (AMD EPYC).", "PBEsol single point (29 atoms, 7×7×7 k-mesh, spin-polarised): 52 s on 16 vCPUs (AMD EPYC).", "PBEsol relaxation (29 atoms, 5×5×5 k-mesh, spin-polarised, 5 steps): 29 s on 16 vCPUs (AMD EPYC).", "PBEsol DFPT electron–phonon coupling with its ground state and Boltzmann resistivity, stopped early after an imaginary phonon, 2 runs (29 atoms, spin-polarised): 11 min (4×4×4 k-mesh, 2×2×2 q-mesh) and 4.9 h (108 k-points, 4-point q-mesh) on 60 vCPUs (Intel Xeon).", "Together these used 307 vCPU-hours."]}}